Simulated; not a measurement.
{"formula": "C6H5FeO5S", "space_group": "C2/c", "property": "electric field gradients and quadrupole couplings", "method": {"name": "r²SCAN+rVV10", "program": "dft", "known_error": "In our tests on 74 crystals, 83 quadrupole couplings of various elements lay typically 10% from the measured ones, and within 25% four times in five, though small ones can be far off."}, "notes": ["The gradients are for atoms at rest. Vzz is the tensor's principal value of largest size. A coupling is the size of eQVzz/h, for the isotope's tabulated quadrupole moment Q (Stone, IAEA, INDC(NDS)-0833, 2021). A site's number counts its element's sites in the structure's order.", "Our tests had no ²H. Where water or a CH₃, NH₃ or NH₄ group turns, a measured coupling is an average, and can be far smaller.", "The remaining notes are on the crystal's structure and ground state.", "In a crystal of molecules, the gap in r²SCAN+rVV10 was typically 35 to 45% narrower than by G₀W₀ in our tests."], "caution": "Some of these results are doubtful; see the notes after them.", "values": {"sites": {"Fe": {"Vzz_1e21_V_per_m2": -4.98, "asymmetry": 0.26}, "H1": {"Vzz_1e21_V_per_m2": 2.59, "asymmetry": 0.02, "isotope": "2H", "quadrupole_coupling_size_MHz": 0.179, "highest_NQR_line_MHz": 0.135}, "H2": {"Vzz_1e21_V_per_m2": 2.74, "asymmetry": 0.03, "isotope": "2H", "quadrupole_coupling_size_MHz": 0.189, "highest_NQR_line_MHz": 0.143}, "H3": {"Vzz_1e21_V_per_m2": 2.8, "asymmetry": 0.1, "isotope": "2H", "quadrupole_coupling_size_MHz": 0.193, "highest_NQR_line_MHz": 0.15}, "H4": {"Vzz_1e21_V_per_m2": 2.73, "asymmetry": 0.09, "isotope": "2H", "quadrupole_coupling_size_MHz": 0.189, "highest_NQR_line_MHz": 0.146}, "H5": {"Vzz_1e21_V_per_m2": 2.75, "asymmetry": 0.09, "isotope": "2H", "quadrupole_coupling_size_MHz": 0.19, "highest_NQR_line_MHz": 0.147}, "C1": {"Vzz_1e21_V_per_m2": 2.62, "asymmetry": 0.72}, "C2": {"Vzz_1e21_V_per_m2": -6.59, "asymmetry": 0.12}, "C3": {"Vzz_1e21_V_per_m2": -6.62, "asymmetry": 0.11}, "C4": {"Vzz_1e21_V_per_m2": 3.35, "asymmetry": 0.97}, "C5": {"Vzz_1e21_V_per_m2": -6.78, "asymmetry": 0.01}, "C6": {"Vzz_1e21_V_per_m2": 5.17, "asymmetry": 0.07}, "O1": {"Vzz_1e21_V_per_m2": 1.45, "asymmetry": 0.3, "Vzz_axis": "at 89° to its shortest bond (to C)", "isotope": "17O", "quadrupole_coupling_size_MHz": 0.9, "highest_NQR_line_MHz": 0.265}, "O2": {"Vzz_1e21_V_per_m2": -14.9, "asymmetry": 0.02, "Vzz_axis": "at 89° to its shortest bond (to C)", "isotope": "17O", "quadrupole_coupling_size_MHz": 9.22, "highest_NQR_line_MHz": 2.77}, "O3": {"Vzz_1e21_V_per_m2": 1.68, "asymmetry": 0.28, "Vzz_axis": "at 89° to its shortest bond (to C)", "isotope": "17O", "quadrupole_coupling_size_MHz": 1.04, "highest_NQR_line_MHz": 0.308}, "O4": {"Vzz_1e21_V_per_m2": 15.3, "asymmetry": 0.34, "Vzz_axis": "at 33° to its shortest bond (to C)", "isotope": "17O", "quadrupole_coupling_size_MHz": 9.49, "highest_NQR_line_MHz": 2.79}, "O5": {"Vzz_1e21_V_per_m2": -1.59, "asymmetry": 0.25, "Vzz_axis": "towards a neighbouring C", "isotope": "17O", "quadrupole_coupling_size_MHz": 0.985, "highest_NQR_line_MHz": 0.292}, "S": {"Vzz_1e21_V_per_m2": 15.0, "asymmetry": 0.59, "isotope": "33S", "quadrupole_coupling_size_MHz": 25.2, "highest_NQR_line_MHz": 13.3}}}, "structure": {"cell": {"a": 24.081, "b": 5.696, "c": 16.91, "beta": 133.04}, "sites": [["Fe", "8f", 0.0686, 0.1807, 0.3397], ["H", "8f", 0.0028, 0.3314, 0.0389], ["H", "8f", 0.0656, 0.1128, 0.1385], ["H", "8f", 0.2029, 0.1194, 0.6303], ["H", "8f", 0.2514, 0.3399, 0.8388], ["H", "8f", 0.2462, 0.0243, 0.2541], ["C", "8f", 0.0514, 0.2989, 0.1245], ["C", "8f", 0.0692, -0.0163, 0.4203], ["C", "8f", 0.1121, -0.0245, 0.3186], ["C", "8f", 0.1185, 0.4436, 0.1633], ["C", "8f", 0.1495, 0.3513, 0.4423], ["C", "8f", 0.2507, 0.5063, 0.8064], ["O", "8f", 0.0708, 0.1415, 0.975], ["O", "8f", 0.115, 0.3915, 0.6149], ["O", "8f", 0.1411, 0.1567, 0.8057], ["O", "8f", 0.1822, 0.367, 0.2592], ["O", "8f", 0.2018, 0.4625, 0.5081], ["S", "8f", 0.0235, 0.4018, 0.1954]], "relaxed_in": "r²SCAN+rVV10", "starting_structure": "a measured one from the Crystallography Open Database"}, "ground_state": {"method": "r²SCAN+rVV10", "program": "dft", "energy_above_hull_meV_per_atom": 260, "magnetic_order": "none"}, "notes_on_the_results": {"notes": ["By Löwdin's projections, O2's p orbital along the axis of Vzz holds 1.81 electrons, and the two across it 1.48 each on average; O3's p orbital along the axis of Vzz holds 1.48 electrons, and the two across it 1.54 each on average; O4's p orbital along the axis of Vzz holds 1.27 electrons, and the two across it 1.71 each on average. These counts move charge from anions to cations, so they compare only between sites with like neighbours, and to about 0.03 electron. In our tests such counts followed large changes of a gradient, but not always those of about 10%.", "Where the asymmetry is near 1, Vzz's sign and axis say little.", "The remaining notes are on the crystal's structure and ground state.", "Its volume ends 8% smaller than in the measured structure from which it began. The calculation leaves out thermal and zero-point expansion."]}, "run_times": {"this_property": ["r²SCAN+rVV10 single point with electric field gradients (72 atoms, 60 k-points): 53 s on 16 vCPUs (Intel Xeon).", "r²SCAN+rVV10 single point (72 atoms, 60 k-points): 67 s on 16 vCPUs (Intel Xeon).", "Together these used 32 vCPU-minutes."]}}